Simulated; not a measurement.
{"formula": "CaLa4Y3S8", "space_group": "R-3m", "property": "relaxed structure and formation energy", "method": {"name": "r²SCAN", "program": "dft", "known_error": "On compounds other than oxides and halides in our tests, it missed measured formation enthalpies by 0.06 eV per atom and volumes by 1.6% on average. Its competing phases and elements may have used any of our builds. Put on one zero, their energies agreed within 0.13 meV per atom in nine of ten, but about one magnetic run in fifty ended in another state."}, "notes": ["A learned potential took the relaxation's first steps, and DFT finished it. No distortion of lower symmetry was looked for, except any that an order of spins or orbitals brings, so the crystal may be unstable against one.", "The hull is built from a list of measured and predicted phases of these elements, in the same method. Most of those were relaxed by a learned potential and then loosely by DFT, which in a few left the potential's cell as it was.", "In our tests the cohesive energies of 22 transition metals missed by 0.4 eV per atom on average, and a compound carries its elements' errors in proportion.", "The states at the Fermi level are averaged over about 0.1 eV.", "A label such as La1 counts that element's sites, in the structure's order.", "Our list of phases has no other structure of this formula, so none was compared."], "values": {"formation_energy_eV_per_atom": -2.362, "energy_above_hull_meV_per_atom": 16, "cohesive_energy_eV_per_atom": 5.72, "band_gap_eV": 0.0, "states_at_fermi_level_per_eV_per_atom": 0.52, "unenhanced_sommerfeld_coefficient_mJ_per_K2_per_mol_of_atoms": 1.22, "density_g_per_cm3": 4.96, "volume_Å3_per_atom": 23.43, "magnetic_order": "none", "dimensions_of_bonding": 3, "is_polar": false, "nearest_neighbours_Å": {"Y–S": 2.78, "Ca–S": 2.8, "La–S": 2.93}, "neighbours": {"Ca": "6 S at 2.80 Å [CaS₆ octahedron]", "La1": "6 S at 2.93 Å [LaS₆ octahedron, angles 86 to 94°]", "La2": "6 S at 2.95 Å [LaS₆ octahedron, angles 86 to 94°]", "Y": "6 S at 2.78 Å [YS₆ octahedron]", "S1": "3 Y at 2.78 Å and 3 La at 2.95 Å", "S2": "2 Y at 2.78 Å, 1 Ca at 2.80 Å and 3 La (1 at 2.93 and 2 at 2.95 Å)"}, "lowest_mixture_of_other_formulas": [{"formula": "LaYS2", "space_group": "R-3m", "share_of_atoms": 0.75, "formation_energy_eV_per_atom": -2.354, "structure_is_by_analogy": true}, {"formula": "CaS", "space_group": "Fm-3m", "share_of_atoms": 0.125, "formation_energy_eV_per_atom": -2.461, "structure_is_from": "the Materials Project"}, {"formula": "LaS", "space_group": "Fm-3m", "share_of_atoms": 0.125, "formation_energy_eV_per_atom": -2.435, "structure_is_from": "the Materials Project"}], "energy_above_that_mixture_meV_per_atom": 16}, "structure": {"cell": {"a": 8.042, "c": 20.081}, "sites": [["Ca", "3a", 0, 0, 0], ["La", "3b", 0, 0, 0.5], ["La", "9d", 0.5, 0, 0.5], ["Y", "9e", 0.5, 0, 0], ["S", "6c", 0, 0, 0.2569], ["S", "18h", 0.1657, 0.8343, 0.5901]], "relaxed_in": "r²SCAN", "before_relaxation": {"source": "a calculated one from the Alexandria database", "space_group": "R-3m", "cell": {"a": 8.059, "c": 20.026}, "sites": [["Ca", "3a", 0, 0, 0], ["La", "3b", 0, 0, 0.5], ["La", "9d", 0.5, 0, 0.5], ["Y", "9e", 0.5, 0, 0], ["S", "6c", 0, 0, 0.2564], ["S", "18h", 0.1659, 0.8341, 0.5895]]}}, "notes_on_the_results": {"notes": ["Through its 6 S, Ca shares edges with 6 La and 6 Y, and corners with 6 La. Through its 6 S, La1 shares edges with 6 La and 6 Y, and corners with 6 Ca. Through its 6 S, La2 shares edges with 2 Ca, 6 La and 4 Y, and corners with 6 Y. Through its 6 S, Y shares edges with 2 Ca, 6 La and 4 Y, and corners with 6 La.", "The formation energy is relative to fcc Ca, double hcp La, hcp Y (ferromagnetic in r²SCAN, unlike the real metal; the moments lower that metal by about 40 meV per Y atom) and orthorhombic S₈.", "No lower state came from starting with parallel or opposed spins."]}, "run_times": {"relaxation_and_ground_state": ["The learned potential PET-MAD, first guess at the structure, which DFT may not use (16 atoms): 13 s on 4 vCPUs (Intel Xeon).", "r²SCAN single point, 3 runs (16 atoms): from 12 s (108 k-points, light settings) to 16 s (3×3×3 k-mesh, spin-polarised) on 4 vCPUs (AMD EPYC), summing to 41 s.", "r²SCAN single point, 9 runs: from 8 s (16 atoms, 108 k-points, spin-polarised, light settings) to 18 s (16 atoms, 700 k-points) on 16 vCPUs, summing to 97 s.", "r²SCAN relaxation (16 atoms, 5×5×5 k-mesh, 5 steps): 14 s on 16 vCPUs (AMD EPYC).", "r²SCAN single point with band energies (16 atoms, 5×5×5 k-mesh, bands at 65 k-points): 15 s on 16 vCPUs (AMD EPYC).", "Together these used 37 vCPU-minutes."]}}